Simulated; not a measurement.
{"formula": "Co2VIn", "space_group": "P4/mmm", "property": "magnetic ground state among collinear orders", "method": {"name": "r²SCAN", "program": "dft", "known_error": "On metals of V to Ni other than oxides and halides in our tests, it told rightly whether a magnet has a net moment or is an antiferromagnet in 82 of 96, made strong magnets' net moments 14% too large on average, and gave moments to 13 of 22 that have no magnetic order. Its competing phases and elements may have used any of our builds. Put on one zero, their energies agreed within 0.13 meV per atom in nine of ten, but about one magnetic run in fifty ended in another state."}, "notes": ["The moments are spins alone, and a site's is that within a sphere whose radius is about 0.4 of its atom's shortest bond.", "The polarisation is averaged over about 0.1 eV.", "Moments that are too large can reverse the polarisation's sign, as they do in iron.", "r²SCAN puts the magnetic metals Cr, Fe and Co too low in energy beside many of their compounds, so one that has been made can seem unstable, most of all where that element is among its competing phases.", "In our tests r²SCAN made most magnetic metals' net moments too large, a few by over half. A weak moment can be several times too large, and even a large one may not be real."], "caution": "Some of these results are doubtful; see the notes after them.", "values": {"magnetic_order": "ferrimagnetic", "kind_of_order_is_decided_in_this_method": true, "net_moment_μB_per_formula_unit": 0.3, "magnetisation_T": 0.064, "site_moments_μB": {"Co": [1.36, -1.42], "V": 0.33}, "spin_polarisation_at_fermi_level_percent": 61, "list_of_orders": [{"order": "the ground state's order (spins opposed in all of the Co–Co pairs at 2.60 Å, none at 2.98 Å and none at 3.48 Å)", "energy_meV_per_magnetic_atom": -22}, {"order": "spins opposed in all of the Co–Co pairs at 2.60 Å, half at 2.98 Å and none at 3.48 Å", "energy_meV_per_magnetic_atom": -10.9}, {"order": "parallel spins", "energy_meV_per_magnetic_atom": 0}, {"order": "spins opposed in none of the Co–Co pairs at 2.60 Å, half at 2.98 Å and none at 3.48 Å", "energy_meV_per_magnetic_atom": 3.2}]}, "structure": {"cell": {"a": 3, "c": 6.039}, "sites": [["Co", "2g", 0, 0, 0.2134], ["V", "1c", 0.5, 0.5, 0], ["In", "1d", 0.5, 0.5, 0.5]], "relaxed_in": "r²SCAN", "starting_structure": "a guess, made by putting other elements into a known structure and scaling its cell"}, "ground_state": {"method": "r²SCAN", "program": "dft", "energy_above_hull_meV_per_atom": 24}, "notes_on_the_results": {"notes": ["By their coarse meshes of k-points, the list's energies can be several meV off.", "Spins are opposed in all of the Co–Co pairs at 2.58 Å and in none at 3.00 Å.", "This is the lowest state found from 18 collinear starts. The list's distances and energies, per Co, are from rougher runs with fewer k-points, on the structure relaxed from parallel spins. With the two compared states relaxed and with the full k-points, this state lies 26 meV per Co below parallel spins. The list leaves out further states, from +24 up."]}}